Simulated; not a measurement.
{"formula": "CrV2O6", "space_group": "C2/m", "property": "band gap", "method": {"name": "HSE06, without phonons or spin–orbit coupling", "program": "dft", "known_error": "In our tests HSE06 and r²SCAN disagreed on which magnets are half-metals, as on Co₂MnSi and Co₂FeSi, and we have no test of one spin's gap against measurement."}, "notes": ["HSE06 exaggerates a metal's splitting of the spins, and can make a half-metal of one that really has no such gap, or no moments.", "The calculation keeps the crystal's symmetry, so it could miss a gap that needs orbitals or charges to order, or atoms to pair.", "The remaining notes are on the crystal's structure and ground state.", "r²SCAN+U can choose the wrong magnetic order, or give one to a crystal that really has none."], "caution": "The crystal's structure or ground state is in some doubt; see the notes after the results.", "values": {"band_gap_eV": 0.0, "gap_of_one_spin_eV": 4.46, "sizes_of_the_largest_moments_within_atomic_spheres_μB": {"Cr": 2.55, "V": 0.44}}, "structure": {"cell": {"a": 9.352, "b": 3.469, "c": 6.488, "beta": 115.53}, "sites": [["Cr", "2a", 0, 0, 0], ["V", "4i", 0.1806, 0, 0.6386], ["O", "4i", 0.0258, 0, 0.7152], ["O", "4i", 0.2993, 0, 0.4241], ["O", "4i", 0.3565, 0, 0.8949]], "relaxed_in": "r²SCAN+U (U = 1 eV on Cr and 1 eV on V)", "starting_structure": "a calculated one from the Alexandria database"}, "ground_state": {"method": "r²SCAN+U", "program": "dft", "energy_above_hull_meV_per_atom": 96, "band_gap_eV": 0.0, "magnetic_order": "ferromagnetic", "kind_of_order_is_decided_in_this_method": false}, "notes_on_the_results": {"notes": ["It is a half-metal in HSE06: the minority spin has a gap of 4.46 eV, with the Fermi level about 3.0 eV above the gap's lower edge.", "In r²SCAN+U it is a half-metal too.", "The remaining notes are on the crystal's structure and ground state.", "Another structure of this formula, one built by analogy with a form of CrTa₂O₆, in space group Pc, lies 65 meV per atom below the crystal.", "The magnetic order is undecided, since the lowest states are too close to rank with confidence.", "The crystal comes out as a metal with its U, which suits insulators: a U favours moments, and an order of charges or orbitals that would open a gap can be missed."]}, "run_times": {"this_property": ["HSE06 single point with band energies, 2 runs (9 atoms, 189 k-points, bands at 13 k-points, spin-polarised): 72 s to 1.8 min each on 16 vCPUs (Intel Xeon).", "PBEsol+U single point, 6 runs (9 atoms, 30 k-points, spin-polarised): 4 to 8 s each on 4 vCPUs (Intel Xeon), summing to 40 s.", "PBEsol+U search for the lowest filling of the orbitals (9 atoms, 30 k-points, spin-polarised, light settings): 13 s on 4 vCPUs (Intel Xeon).", "Together these used 52 vCPU-minutes."]}}